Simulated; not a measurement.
{"step": "CH3N(CH2)CH2C(CH2)O* → CH2N(CH2)CH2C(CH2)O* + H*", "face": "Cu(111)", "about": "Part of a network of reactions for the thermal atomic layer deposition of Cu on itself. The slab was cut from the crystal at rev-vdW-DF2's lattice (a = 3.608 Å), and is 6.2 Å thick, with its lowest 50% of atoms held. In rev-vdW-DF2's tests of this slab with Cl, CO and an adatom, a finer k-mesh than the energies' moved an energy of adsorption by up to 0.02 eV (1.4%), a wider cell (where the site was the same) by 0.03 eV (2.2%), and more held layers by 0.04 eV (3.0%), where the percentages are of those energies' mean size.", "method": "Plane-wave PAW DFT in our DFT code. rev-vdW-DF2 made the structures and vibrations, from starts that learned potentials proposed, and r²SCAN+rVV10, optB88-vdW and RPBE are single points on those structures. optB88-vdW is close kin to rev-vdW-DF2, so their agreement shows little, and RPBE has no dispersion, so it binds large fragments too weakly. A star marks what is adsorbed. Each fragment is alone in its cell on a clean face, where a film that grows is crowded and rough. Energies are electronic, with no zero-point energy unless they say so. The slab is Cu64, with its lowest 32 atoms held, in a cell of 0.90 nm² by 22.5 Å, with a dipole correction. Its k-mesh is 2×2 shifted for structures and 4×4 shifted for energies, which are extrapolated from a Gaussian smearing of 0.2 eV. Each energy had a search for lower electronic states. rev-vdW-DF2's also tested for a magnet, and the other methods have spin only where it found one. Wavenumbers are with the slab held still, so by the reduced mass the stretch of a bond to one of its atoms is too low, by up to about half where that atom is much the lighter. Reactants and products are each at their lowest found, and apart, from runs that aren't among those timed here. Atoms count as bonded within 1.22 times the sum of their covalent radii plus 0.1 Å, and hollows of different stacking aren't told apart.", "search": "The learned potential PET-MAD began 18 scans and 40 guesses with the bonds half made, and refined the lowest, which it also tried at 24 other places. Another learned potential climbed from 32 copies of the lowest tops. DFT tried 3 of the lowest paths, and a lower one may exist. Moves between sites and conformers are taken to be faster than the step. One calculator jumped between all these structures, which is the likely cause of any warning on its trajectory's energy.", "known_errors": ["Against 15 barriers of small molecules on Ru, Rh, Ir and NiAl, derived from measurements (three are those of functionals that match molecular beams, one of them RPBE), the mean absolute error was 0.41 eV (46% of the mean size) in rev-vdW-DF2, 0.50 (55%) in r²SCAN+rVV10, 0.35 (39%) in optB88-vdW and 0.16 (18%) in RPBE. On average rev-vdW-DF2 put the 7 from the gas 0.56 eV (77%) too low, the 5 splittings on the surface 0.29 eV (31%) too low and the 3 recombinations 0.28 eV (22%) too high. In rev-vdW-DF2, 29 differences between them of over 0.2 eV (0.87 on average) were 58% off, and 86% had the right sign. So rev-vdW-DF2 missed our pass mark (0.2 eV and 25%, with differences under 50% off and 85% right in sign). RPBE met it. Trends between faces are barely tested. No measured case had a halogen, a precursor or a large ligand, or was on Mo or a silicide.", "A random 162 steps were searched again on PET-MAD alone, about three times as hard and from another seed. In rev-vdW-DF2 its top was over 0.1 eV lower (about 14% of a typical barrier) in 24, and that much higher in 11. Only 10 of the lower ones were converged saddles that lead to the products, and those were at most 0.5 eV lower.", "As a test of the program alone, VASP made r²SCAN+rVV10 single points on the same structures for 1099 steps of smaller fragments without spin. Its barriers differed from our DFT code's by a mean 0.004 eV (0.6% of their mean size), and by at most 0.03."], "outcome": "The top is a saddle that was converged on DFT's forces, with a negative curvature along its mode. DFT relaxations from its two sides gave the structures before and after it. Those could stop at 0.05 eV/Å, so either may be a shelf and no true minimum.", "top_above_the_reactants_eV": {"rev-vdW-DF2": 0.94, "r²SCAN+rVV10": 1.06, "optB88-vdW": 0.96, "RPBE": 0.8, "range": "0.26 eV, 28% of their mean size (0.12 eV without RPBE)"}, "reaction_energy_eV": {"rev-vdW-DF2": 0.67, "r²SCAN+rVV10": 0.74, "optB88-vdW": 0.64, "RPBE": 0.52, "range": "0.22 eV, 34% of their mean size (0.10 eV without RPBE)", "signs": "agree"}, "rates": {"about": "By transition-state theory, at kT/h over the highest in free energy of the top and the two sides, with no tunnelling, diffusion or count of equivalent paths. Where two fragments meet, a constant is per site, and is to be multiplied by both coverages. The adsorbate's atoms vibrate harmonically on a rigid slab, with imaginary modes and those under 50 cm⁻¹ raised to that, which understates the entropy of what is loosely bound.", "°C": [200, 300, 400], "forward": {"rev-vdW-DF2_zero_point_change_to_the_top_eV": -0.19, "rev-vdW-DF2_prefactor_over_the_top_at_300_°C_per_s": "3.0e+13", "log10_rate_constant_per_s": {"rev-vdW-DF2": [5.5, 6.9, 8.0], "r²SCAN+rVV10": [4.2, 5.9, 7.1], "optB88-vdW": [5.3, 6.8, 7.9], "RPBE": [7.0, 8.2, 9.1], "range": [2.8, 2.3, 2.0], "range_without_RPBE": [1.3, 1.0, 0.9]}}, "backward": {"rev-vdW-DF2_zero_point_change_to_the_top_eV": -0.06, "rev-vdW-DF2_prefactor_over_the_top_at_300_°C_per_s": "1.2e+13", "log10_rate_constant_per_s": {"rev-vdW-DF2": [10.7, 11.2, 11.5], "r²SCAN+rVV10": [10.2, 10.7, 11.1], "optB88-vdW": [10.2, 10.8, 11.2], "RPBE": [10.7, 11.2, 11.5], "range": [0.5, 0.5, 0.4], "range_without_RPBE": [0.5, 0.5, 0.4]}}}, "in_rev-vdW-DF2": {"apart": {"CH3N(CH2)CH2C(CH2)O*": "C to 1 Cu (×3); O to 1 Cu; N to 1 Cu", "CH2N(CH2)CH2C(CH2)O*": "O to 3 Cu; C to 1 Cu (×2)", "H*": "H to 3 Cu"}, "along_the_path": {"before": {"eV_against_the_top_on_the_structures_mesh": -0.77, "parting_C13–H16_Å": 1.12, "bonded": "C to 2 Cu; O to 1 Cu; C to 1 Cu"}, "top": {"eV_against_the_top_on_the_structures_mesh": 0.0, "parting_C13–H16_Å": 1.8, "bonded": "C to 1 Cu (×2); O to 1 Cu; H to 1 Cu"}, "after": {"eV_against_the_top_on_the_structures_mesh": -0.1, "parting_C13–H16_Å": 2.54, "bonded": "C to 2 Cu; O to 1 Cu; C to 1 Cu; H to 3 Cu"}}, "at_the_top": {"bonds_to_the_slab_Å": {"C1–Cu(s)": [2.23], "O5–Cu(s)": [2.08], "C10–Cu(s)": [2.1], "H16–Cu(s)": [1.78]}, "own_bonds_Å": {"C1–C4": 1.41, "C4–O5": 1.29, "C4–C6": 1.52, "C6–N9": 1.47, "N9–C10": 1.42, "N9–C13": 1.34}, "bader_charge_e": -0.65, "bader_charges_e": {"C1": -0.2, "C4": 0.72, "O5": -1.13, "C6": 0.33, "N9": -1.13, "C10": 0.18, "C13": 0.46}, "work_function_eV": {"clean": 5.02, "with_it": 3.61}, "d_band_centre_of_the_bonded_atoms_when_clean_eV": -2.44, "largest_move_of_a_slab_atom_Å": 0.19, "wavenumbers_cm-1": "657i 60 69 83 118 165 184 213 270 320 367 429 458 490 516 533 610 633 728 739 823 854 867 871 932 942 1022 1040 1063 1123 1190 1234 1292 1321 1375 1397 1406 1425 1434 1493 2838 2949 2974 3030 3050 3061 3077 3176", "structure_Å": "C1 0.00 0.00 2.03; H2 0.90 -0.37 2.52; H3 -0.81 -0.75 1.95; C4 -0.44 1.31 2.33; O5 -1.56 1.81 1.94; C6 0.37 2.14 3.32; H7 -0.23 2.21 4.24; H8 1.31 1.63 3.56; N9 0.71 3.50 2.91; C10 1.95 3.68 2.25; H11 2.71 2.99 2.63; H12 2.29 4.72 2.34; C13 -0.23 4.45 2.89; H14 0.10 5.49 2.84; H15 -1.20 4.22 3.33; H16 -0.73 4.65 1.17; Cu(s) 0.53 1.00 0.10; Cu(s) -2.17 1.10 0.07; Cu(s) 1.80 3.29 0.19; Cu(s) -0.82 3.32 -0.01"}}, "run_times": ["a search for a fragment's poses with the learned potential PET-MAD (80 atoms): 945 s on 16 vCPUs (Intel Xeon).", "a search for a step's saddles with the learned potential PET-MAD (80 atoms): 1,952 s on 16 vCPUs (Intel Xeon).", "rev-vdW-DF2 search for a saddle and its ends in our DFT code, with the learned potential PET-MAD choosing the steps (80 atoms): 898 s on 16 vCPUs (Intel Xeon).", "rev-vdW-DF2 relaxation of a slab in our DFT code (64 atoms): 33 s on 16 vCPUs (AMD EPYC).", "rev-vdW-DF2 single point on a slab in our DFT code, with a search for lower electronic states, 3 runs (64 to 80 atoms): 61 to 395 s each on 16 vCPUs (AMD EPYC, Intel Xeon).", "r²SCAN+rVV10 single point on a slab in our DFT code, with a search for lower electronic states, 2 runs (64 to 80 atoms): 156 to 293 s each on 16 vCPUs (AMD EPYC, Intel Xeon).", "optB88-vdW single point on a slab in our DFT code, with a search for lower electronic states, 2 runs (64 to 80 atoms): 51 to 58 s each on 16 vCPUs (AMD EPYC).", "RPBE single point on a slab in our DFT code, with a search for lower electronic states, 2 runs (64 to 80 atoms): 42 to 99 s each on 16 vCPUs (AMD EPYC, Intel Xeon).", "searches for saddles and their ends with a learned potential, and not DFT (80 atoms): 19 s on one shared H100.", "rev-vdW-DF2 force constants of an adsorbate by finite differences in our DFT code, 3 runs (80 atoms): 521 to 594 s each on 16 vCPUs (AMD EPYC, Intel Xeon)."]}